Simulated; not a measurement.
{"formula": "AlN", "space_group": "P4_2/mnm", "property": "point defect", "of": {"defect": "N on Al's site"}, "method": {"name": "DD-RSH-CAM supercell at one k-point, with the atoms held where r²SCAN left them after a search in PBEsol, and corrected for its size", "program": "VASP 6.6.1, with our DFT code for the band gap and the permittivities, and pydefect 0.10.1 for the correction"}, "notes": ["Charges from +2 to −4 were calculated, in a supercell of 64 atoms whose images lie 9.7 Å apart. There, at one mean-value k-point, away from Γ, VASP relaxed 31 defect structures with PBEsol, and then, with r²SCAN, the best at each charge that the defect held. A relaxation stops, often at its first step in the second functional, once it is predicted to gain under 4 meV more in the first or 8 meV in the second, and that gain is counted. One that runs out of steps may have up to 50 meV left. The size correction (after Kumagai and Oba) uses a static permittivity of 6.9 to 8.3 by axis.", "The remaining notes are on the crystal's structure and ground state.", "The gap in r²SCAN is typically 20 to 30% too narrow, by our tests."], "caution": "Some of these results are doubtful; see the notes after them.", "structure": {"cell": {"a": 5.286, "c": 3.1}, "sites": [["Al", "4f", 0.1768, 0.1768, 0], ["N", "4g", 0.1848, 0.8152, 0]], "relaxed_in": "r²SCAN", "starting_structure": "a calculated one from the Open Quantum Materials Database"}, "values": {"host_band_gap_eV": 6.13, "stable_charges": null, "transition_levels": [{"charges": "+2/+1", "above_valence_band_eV": 1.51, "below_conduction_band_eV": 4.62}, {"charges": "+1/-1", "above_valence_band_eV": null, "below_conduction_band_eV": null}, {"charges": "-1/-2", "above_valence_band_eV": 3.78, "below_conduction_band_eV": 2.36}, {"charges": "-2/-3", "above_valence_band_eV": 4.76, "below_conduction_band_eV": 1.37}, {"charges": "-3/-4", "above_valence_band_eV": 5.01, "below_conduction_band_eV": 1.12}]}, "ground_state": {"method": "r²SCAN", "program": "our DFT code", "energy_above_hull_meV_per_atom": 33, "magnetic_order": "none"}, "notes_on_the_results": {"notes": ["VASP then ran DD-RSH-CAM on seven of the defect's structures and on the perfect cell, with the atoms held. Those are the states that were stable in r²SCAN or might become so, and the hybrid hasn't tested any other charge. The valence-band top is the perfect cell's highest level, moved by r²SCAN's step from its k-point to the true top, and the gap of 6.1 eV is DD-RSH-CAM's by our DFT code. DD-RSH-CAM's share of exact exchange falls from 100% at short range to 24% at long range, which is the inverse of the crystal's electronic permittivity, and is half way between at 0.3 Å.", "At a charge of 0 it was run only without spin, between two states that have spin. So a lower state there may have been missed, and the level that skips it isn't settled.", "As the Fermi level rises through the gap, the defect's charge seems to go from +2 to +1, then −1, then −2, then −3, then −4. (+2/+1) lies 1.51 eV above the valence-band top and 4.62 eV below the conduction-band bottom. (+1/−1) isn't settled, and came out 3.07 eV above the valence-band top and 3.06 eV below the conduction-band bottom. It takes more than one electron at once, but there the charge 0 lies 0.03 eV higher, so near that a negative U isn't shown. (−1/−2) lies 3.78 eV above the valence-band top and 2.36 eV below the conduction-band bottom. (−2/−3) lies 4.76 eV above the valence-band top and 1.37 eV below the conduction-band bottom. (−3/−4) lies 5.01 eV above the valence-band top and 1.12 eV below the conduction-band bottom.", "Counting from the valence-band top, the study from r²SCAN's energies, in HSE06's gap of 5.2 eV, has (+2/+1) at 1.04 eV; (+1/0) at 2.33 eV; (0/−1) at 2.54 eV; (−1/−2) at 3.11 eV; (−2/−3) at 4.14 eV; (−3/−4) at 4.32 eV. That puts (+2/+1) 4.17 eV, (+1/0) 2.87 eV, (0/−1) 2.67 eV, (−1/−2) 2.09 eV, (−2/−3) 1.07 eV and (−3/−4) 0.88 eV below HSE06's conduction-band bottom.", "At a charge of +2, it has 4 N at 1.53 to 1.58 Å, where Al had 4 N at 1.86 to 1.91 Å. At a charge of +1, with one unpaired electron and 75% of the atoms' spin on one N, it has 3 N at 1.45 Å, where Al had 4 N at 1.86 to 1.91 Å (of which 1 N is now 2.68 Å away), and lies 0.4 Å off the site. At a charge of −1, with one unpaired electron and 82% of the atoms' spin on one N, it has 2 N at 1.49 Å, where Al had 4 N at 1.86 to 1.91 Å (of which 2 N are now 2.73 to 2.90 Å away), and lies 0.5 Å off the site, and one N atom has moved 0.8 Å away from the defect's site. At a charge of −2, it has 1 N at 1.29 Å, where Al had 4 N at 1.86 to 1.91 Å (of which 3 N are now 3.13 to 3.72 Å away), and lies 2.0 Å off the site. At a charge of −3, with one unpaired electron and 90% of the atoms' spin on two N, it has 1 N at 1.42 Å, where Al had 4 N at 1.86 to 1.91 Å (of which 3 N are now 3.10 to 3.76 Å away), and lies 1.9 Å off the site, and one N atom has moved 0.7 Å off its site.", "At a charge of −2, DD-RSH-CAM leaves a force of 2.4 eV/Å, net of any in the perfect cell, on an atom, so that state might gain up to some tenths of an eV by relaxing.", "At a charge of −2 it has moved so far that it is really an interstitial beside a vacancy. Only the nearest neighbours are listed, so longer bonds may be left out.", "The remaining notes are on the crystal's structure and ground state.", "The crystal lies 33 meV per atom above another structure of this formula, a measured one (COD 9008860) in space group P6_3mc."], "on_the_method": {"known_error": "This sort of defect wasn't checked systematically, but donors' levels deeper than 0.1 eV were 0.4 eV from measured ones on average, and anion vacancies' 0.2 eV."}}, "run_times": {"this_property": ["Our DFT code, r²SCAN DFPT permittivity and Born charges with their ground state (8 atoms, 90 k-points, further k-points of its own for the field's response): 10 s on 4 vCPUs (AMD EPYC).", "Our DFT code, RPA@r²SCAN dielectric matrix at one q-point with its ground state (8 atoms, 8 k-points, 777 empty bands, 150 eV screening cutoff): 15 s on 4 vCPUs (Intel Xeon).", "Our DFT code, DD-RSH-CAM single point (8 atoms, 54 k-points): 7 s on 16 vCPUs (Intel Xeon).", "Our DFT code, DD-RSH-CAM's screened stand-in single point with band energies (8 atoms, 54 k-points, bands at 1 k-point): 8 s on 16 vCPUs (Intel Xeon).", "Our DFT code, r²SCAN single point (8 atoms, 90 k-points): 4 s on 4 vCPUs (AMD EPYC).", "Our DFT code, HSE06 single point with band energies (8 atoms, 54 k-points, bands at 1 k-point): 7 s on 16 vCPUs (AMD EPYC).", "Our DFT code, r²SCAN single point with band energies (8 atoms, 250 k-points, bands at 4 k-points): 5 s on 4 vCPUs (AMD EPYC).", "Our DFT code, r²SCAN DFPT Γ-point phonons, permittivity and Born charges with their ground state (8 atoms, 90 k-points, further k-points of its own for the field's response): 16 s on 4 vCPUs (AMD EPYC).", "pydefect, finite-size charge corrections, 38 runs: 1 to 4 s each on 4 vCPUs (AMD EPYC), summing to 93 s.", "Its runs, timed or not, include those on the perfect crystal, and the semilocal search for the defect's structures."]}}